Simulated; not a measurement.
{"formula": "CrVO3", "space_group": "R-3", "property": "refractive index and optical absorption", "method": {"name": "r²SCAN+U by independent particles, moved to HSE06's gap, without excitons, local fields, phonons or spin–orbit coupling", "program": "dft", "known_error": "We have no test on magnets, and in our tests on 54 other crystals with direct gaps over 1.2 eV, it missed the refractive index measured below the gap by 3% on average."}, "notes": ["The onsets share the error of HSE06's gap. In our tests on 44 magnetic insulators of 3d metals, HSE06 missed the measured gap, mostly an edge of absorption, by 0.7 eV on average, and was usually too wide.", "The remaining notes are on the crystal's structure and ground state.", "In our tests on oxides, the gap in r²SCAN with a U missed measured ones by 0.5 eV on average, and was about as often too wide as too narrow.", "r²SCAN+U can choose the wrong magnetic order, or give one to a crystal that really has none."], "caution": "Some of these results are doubtful; see the notes after them.", "values": {"refractive_index_at_long_wavelengths": 2.34, "electronic_permittivity": 5.47, "refractive_index_at_589_nm": 2.48, "refractive_index_at_589_nm_by_polarisation": {"across c": 2.52, "along c": 2.4}, "birefringence_at_long_wavelengths": 0.061, "birefringence_at_589_nm": 0.126, "abbe_number": 8.0, "onset_of_direct_absorption_at_1_per_μm_eV": 2.78, "onset_above_band_gap_eV": 0.03, "onset_of_direct_absorption_at_10_per_μm_eV": 2.82, "direct_absorption_at_589_nm_per_μm": 0, "efficiency_of_an_ideal_solar_cell_0.5_μm_thick_by_direct_absorption_percent": 7.1}, "structure": {"cell": {"a": 4.991, "c": 13.812}, "sites": [["Cr", "6c", 0, 0, 0.1531], ["V", "6c", 0, 0, 0.3504], ["O", "18f", 0.001, 0.3064, 0.7511]], "relaxed_in": "r²SCAN+U (U = 1 eV on Cr and 1 eV on V)", "starting_structure": "a calculated one from the Open Quantum Materials Database"}, "ground_state": {"method": "r²SCAN+U", "program": "dft", "energy_above_hull_meV_per_atom": 1, "magnetic_order": "antiferromagnetic"}, "notes_on_the_results": {"notes": ["Every transition is moved up by 1.52 eV, which makes the least direct gap 2.78 eV, as in HSE06. The band gap in HSE06 is 2.75 eV, and without phonons nothing is absorbed between the two.", "The transition across r²SCAN+U's least direct gap is weak: its Kane energy 2|p|²/m is 0.20 eV, as a mean over polarisations (0.29 across c and 0.00 along c). That is summed over the 2 transitions within about 0.03 eV of the lowest. The first transition at that point whose mean Kane energy is 1 eV or more lies 1.95 eV higher. But absorption is strong just above that gap, so the transition across the least direct gap doesn't describe the edge.", "Some polarisation reaches 1 per μm at 2.78 eV, and at 2.94 eV all of them do, a spread of 0.17 eV. By axis, it is first reached at 2.78 eV across c and 2.94 eV along c.", "Up to 10 eV, the mean ε₂, smoothed, has peaks of 2.8 at 2.9 eV, 2.6 at 3.5 eV, 4.9 at 4.4 eV and 7.4 at 7.8 eV.", "Sunlight (AM1.5G) offers 3.5 mA/cm² above the band gap of 2.75 eV, of which a film 500 nm thick on a mirror, with no reflection at its front, absorbs 3.2. With only the radiative loss of a perfect absorber with that gap, a film's efficiency would be 7.1%. That is as uncertain as the absorption near the edge.", "The shift exceeds the gap that it corrects, so the strength of the absorption near the edge is uncertain. Where that absorption is strong, the index is uncertain too, even at long wavelengths. In a magnet one shift for all transitions is crude, and those within an ion's own shell, which colour many such crystals, are missing."]}, "run_times": {"this_property": ["HSE06 single point with band energies (20 atoms, 49 k-points, bands at 4 k-points, spin-polarised): 69 s on 16 vCPUs (AMD EPYC).", "r²SCAN+U single point with independent-particle optics, 2 runs (20 atoms, 256 k-points, spin-polarised): 36 s (1 k-point for the optics, 65 empty bands) and 38 min (89 empty bands) on 16 vCPUs (AMD EPYC).", "Together these used 11 vCPU-hours."]}}